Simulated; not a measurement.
{"formula": "Rb2OsBrCl6", "space_group": "P-1", "property": "magnetic ground state among collinear orders", "method": {"name": "r²SCAN+rVV10", "program": "dft", "known_error": "On insulators without a U in our tests, it told rightly whether a magnet has a net moment or is an antiferromagnet in 124 of 135, missed measured ordered moments by 0.4 μB on average, and gave an order to 9 of 22 that really have none. Its competing phases and elements may have used any of our builds. Put on one zero, their energies agreed within 0.13 meV per atom in nine of ten, but about one magnetic run in fifty ended in another state."}, "notes": ["The moments are spins alone, and a site's is that within a sphere whose radius is about 0.4 of its atom's shortest bond. That holds only a third to three quarters of a 4d or 5d ion's spin.", "A label such as Cl1 counts that element's sites, in the structure's order.", "The values with spin–orbit coupling rest on a further run, with no atom moved and the spins started along c. All the others leave it out.", "Without a U, the gap in r²SCAN+rVV10 of a compound with moments on an open d shell can be several times too narrow.", "With spin–orbit coupling a gap in r²SCAN+rVV10 is usually too narrow, so it needn't be nearer the real one than the gap without.", "The magnetic orders were compared without spin–orbit coupling, which is strong on Os, and can change which is lowest."], "caution": "Some of these results are doubtful; see the notes after them.", "values": {"magnetic_order": "antiferromagnetic", "kind_of_order_is_decided_in_this_method": true, "net_moment_μB_per_formula_unit": 0.0, "site_moments_μB": {"Os": [1.51, -1.51], "Cl1": [0.07, -0.07], "Cl2": [0.07, -0.07], "Cl3": [0.13, -0.13]}, "with_spin_orbit": {"sizes_of_spin_moments_μB": {"Os": 1.44}}, "without_it_on_the_same_k_points": {"sizes_of_spin_moments_μB": {"Os": 1.51}}, "list_of_orders": [{"order": "the ground state's order (spins opposed in all of the Os–Os pairs at 5.84 Å, all at 6.86 Å and all at 8.14 Å)", "energy_meV_per_magnetic_atom": -25}, {"order": "spins opposed in all of the Os–Os pairs at 5.84 Å, all at 6.86 Å and none at 8.14 Å", "energy_meV_per_magnetic_atom": -22}, {"order": "spins opposed in all of the Os–Os pairs at 5.84 Å, none at 6.86 Å and none at 8.14 Å", "energy_meV_per_magnetic_atom": -18.5}, {"order": "spins opposed in all of the Os–Os pairs at 5.84 Å, none at 6.86 Å and all at 8.14 Å", "energy_meV_per_magnetic_atom": -16.4}, {"order": "parallel spins", "energy_meV_per_magnetic_atom": 0}]}, "structure": {"cell": {"a": 5.844, "b": 6.864, "c": 8.141, "alpha": 74.78, "beta": 73.68, "gamma": 75.17}, "sites": [["Rb", "2i", 0.1191, 0.3729, 0.2899], ["Os", "1a", 0, 0, 0], ["Br", "1h", 0.5, 0.5, 0.5], ["Cl", "2i", 0.081, 0.8949, 0.278], ["Cl", "2i", 0.2793, 0.7173, 0.912], ["Cl", "2i", 0.2928, 0.1954, 0.9068]], "relaxed_in": "r²SCAN+rVV10", "starting_structure": "a calculated one from the Alexandria database"}, "ground_state": {"method": "r²SCAN+rVV10", "program": "dft", "energy_above_hull_meV_per_atom": 81}, "notes_on_the_results": {"notes": ["By their coarse meshes of k-points, the list's energies can be several meV off.", "Spins are opposed in all of the Os–Os pairs at 5.84 Å and in all at 6.86 Å. The spins form alternating (111) layers, 4.8 Å apart.", "This is the lowest state found from nine collinear starts. The list's distances and energies, per Os, are from rougher runs with fewer k-points, on the structure relaxed from parallel spins. With the full k-points, and relaxed only where that promised a gain, this state lies 25 meV per Os below parallel spins. Relaxing this order promised next to no gain, so its structure is the one to which the parallel start relaxed. The list leaves out further states, from −7.7 up."]}}